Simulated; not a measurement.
{"formula": "Ti2RuRh", "space_group": "P4/mmm", "property": "relaxed structure and formation energy", "method": {"name": "r²SCAN", "program": "dft", "known_error": "On alloys and other crystals with few anions or none in our tests, it missed measured formation enthalpies by 0.05 eV per atom and volumes by 1.5% on average. Its competing phases and elements may have used any of our builds. Put on one zero, their energies agreed within 0.13 meV per atom in nine of ten, but about one magnetic run in fifty ended in another state."}, "notes": ["A learned potential took the relaxation's first steps, and DFT finished it. No distortion of lower symmetry was looked for, except any that an order of spins or orbitals brings, so the crystal may be unstable against one.", "The hull is built from a list of measured and predicted phases of these elements, in the same method. Most of those were relaxed by a learned potential and then loosely by DFT, which in a few left the potential's cell as it was.", "In our tests the cohesive energies of 22 transition metals missed by 0.4 eV per atom on average, and a compound carries its elements' errors in proportion.", "The states at the Fermi level are averaged over about 0.1 eV.", "The formation energy is relative to ω-Ti (lower in r²SCAN than its usual form), hcp Ru and fcc Rh."], "structure": {"cell": {"a": 3.09, "c": 6.095}, "sites": [["Ti", "2g", 0, 0, 0.247], ["Ru", "1c", 0.5, 0.5, 0], ["Rh", "1d", 0.5, 0.5, 0.5]], "relaxed_in": "r²SCAN", "before_relaxation": {"source": "a calculated one from the Alexandria database", "space_group": "P4/mmm", "cell": {"a": 3.11, "c": 6.12}, "sites": [["Ti", "2g", 0, 0, 0.2473], ["Ru", "1c", 0.5, 0.5, 0], ["Rh", "1d", 0.5, 0.5, 0.5]]}}, "values": {"formation_energy_eV_per_atom": -0.811, "energy_above_hull_meV_per_atom": 15, "cohesive_energy_eV_per_atom": 6.09, "band_gap_eV": 0.0, "states_at_fermi_level_per_eV_per_atom": 0.77, "unenhanced_sommerfeld_coefficient_mJ_per_K2_per_mol_of_atoms": 1.81, "density_g_per_cm3": 8.55, "volume_Å3_per_atom": 14.55, "magnetic_order": "none", "dimensions_of_bonding": 3, "is_polar": false, "nearest_neighbours_Å": {"Ti–Ru": 2.65, "Ti–Rh": 2.67}, "neighbours": {"Ti": "4 Ru at 2.65 Å, 4 Rh at 2.67 Å and 6 Ti (1 at 3.01, 1 at 3.08 and 4 at 3.09 Å)", "Ru": "8 Ti at 2.65 Å, 2 Rh at 3.05 Å and 4 Ru at 3.09 Å", "Rh": "8 Ti at 2.67 Å, 2 Ru at 3.05 Å and 4 Rh at 3.09 Å"}, "lowest_mixture_of_other_formulas": [{"formula": "TiRh", "space_group": "Cmcm", "share_of_atoms": 0.5, "formation_energy_eV_per_atom": -0.814, "structure_is_by_analogy": true}, {"formula": "TiRu", "space_group": "Pm-3m", "share_of_atoms": 0.5, "formation_energy_eV_per_atom": -0.839, "structure_is_from": "the Materials Project"}], "energy_above_that_mixture_meV_per_atom": 15}, "notes_on_the_results": {"notes": ["Another structure of this formula, one from the Materials Project in space group Fm-3m, lies 16 meV per atom above the crystal.", "No lower state came from starting with parallel or opposed spins."]}, "run_times": {"relaxation_and_ground_state": ["The learned potential PET-MAD, first guess at the structure, which DFT may not use (4 atoms): 14 s on 4 vCPUs (AMD EPYC).", "r²SCAN single point, 9 runs: from 5 s (4 atoms, 512 k-points, light settings) to 22 s (8 atoms, 256 k-points, spin-polarised, light settings) on 4 vCPUs (AMD EPYC), summing to 1.7 min.", "r²SCAN relaxation (4 atoms, 600 k-points, 6 steps): 12 s on 4 vCPUs (AMD EPYC).", "r²SCAN relaxation (4 atoms, 3,584 k-points, 7 steps): 13 s on 16 vCPUs (AMD EPYC).", "r²SCAN single point with band energies (4 atoms, 810 k-points, bands at 325 k-points): 9 s on 4 vCPUs (AMD EPYC).", "Together these used 12 vCPU-minutes."]}}